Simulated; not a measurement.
{"formula": "La2O3", "space_group": "Ia-3", "property": "core-level shift in X-ray photoemission", "of": {"line": "O 1s", "reference": "IrO₂, in space group 136"}, "method": {"name": "r²SCAN without spin–orbit coupling, with a core electron taken out of one atom in a supercell of 40 atoms, and the valence electrons relaxed (ΔSCF). Our own script subtracts the reference crystal's result", "program": "VASP 6.6.1, with our DFT code and pydefect 0.10.1 for a charged supercell's images", "known_error": "In our tests on 16 lines of oxides with a gap, 11 shifts were 0.4 to 1.5 eV above the measured ones, by 1.1 on average, and the others, which were Ti's and those of the narrow-gap Bi₂O₂Se, were up to 0.8 below them."}, "notes": ["The hole leaves the supercell charged. The screening part includes a correction of +0.58 eV for its periodic images, with the electrons' permittivity of 4.0 that our DFT code gives in r²SCAN.", "Counted from the valence band's top, as the known error's measurements of such crystals are too, a shift tells as much of that top as of the atom's charge. Counted from the Fermi level, as most spectra are, the line would lie higher by up to that top's real distance from the conduction band. The top is r²SCAN's, whose error differs between kinds of state, so a small shift between two crystals with unlike tops may be the functional's.", "A positive shift is a higher binding energy than the reference's. The initial-state part is from the level's depth in the ground state, and the screening part is positive where the hole is screened less well than in the reference. Satellites, vibrations and surfaces are left out.", "The level's depth is from the crystal's own cell, and the screening part from two runs of the supercell with the same settings, with the hole and without. There the hole's atom is a species of its own, and the others may have softer PAW files.", "The reference was calculated at its measured structure.", "The remaining notes are on the crystal's structure and ground state.", "The gap in r²SCAN is typically 20 to 30% too narrow, by our tests."], "structure": {"cell": {"a": 11.379}, "sites": [["La", "8a", 0, 0, 0], ["La", "24d", 0.2789, 0, 0.25], ["O", "48e", 0.102, 0.1393, 0.6285]], "relaxed_in": "r²SCAN", "starting_structure": "a calculated one from the Materials Project"}, "values": {"binding_energy_from_the_valence_band_top_eV": 527.19, "binding_energy_shift_eV": -2.81, "initial_state_part_eV": -4.1, "screening_part_eV": 1.29, "counted_from": "the valence band's top", "reference_counted_from": "the Fermi level"}, "ground_state": {"method": "r²SCAN", "program": "our DFT code", "energy_above_hull_meV_per_atom": 0, "magnetic_order": "none"}, "run_times": {"this_property": ["Our DFT code, r²SCAN DFPT permittivity and Born charges with their ground state (40 atoms, 3×3×3 k-mesh, 3×3×3 k-mesh for the density and further k-points of its own for the field's response): 36 s on 16 vCPUs (AMD EPYC).", "pydefect, image-charge correction: 2 s on 4 vCPUs (AMD EPYC).", "Its runs, timed or not, include those on its reference."]}}